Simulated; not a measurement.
{"formula": "SrBOF3", "space_group": "P2_1/c", "property": "large polarons", "method": {"name": "r²SCAN, by Fröhlich's model and Feynman's solution of it, from the band masses, the Born charges and the vibrations at Γ", "program": "dft", "known_error": "In our tests on six simple semiconductors and halides, the electrons' coupling lay within 20% of the value that follows from measurements in five (listed by Devreese, arXiv:cond-mat/0004497) and was half of it in CuCl (whose measured phonon we took from memory), and holes, edges of d or f bands and compounds of Pb, Bi or Po weren't tested."}, "notes": ["Masses are in electron masses, at the polar phonons' energy from each band edge, and α is the Fröhlich coupling. The model leaves out short-range forces, which can trap a carrier whatever its α.", "Here k is in the reciprocal vectors of the cell that is given.", "The remaining notes are on the crystal's structure and ground state.", "The gap of a halide in r²SCAN is typically 25 to 35% too narrow, by our tests."], "caution": "Some of these results are doubtful; see the notes after them.", "structure": {"cell": {"a": 4.451, "b": 14.606, "c": 4.268, "beta": 91.28}, "sites": [["Sr", "4e", 0.229, 0.0875, 0.2586], ["B", "4e", 0.267, 0.7069, 0.6694], ["O", "4e", 0.196, 0.7138, 0.3445], ["F", "4e", 0.1248, 0.6244, 0.7772], ["F", "4e", 0.2715, 0.5068, 0.2571], ["F", "4e", 0.4133, 0.1859, 0.7814]], "relaxed_in": "r²SCAN", "starting_structure": "a guess, made by putting other elements into another crystal's structure, and relaxing or resizing it with learned potentials"}, "values": {"electron_frohlich_coupling": 4.5, "electron_polaron_binding_meV": 221, "electron_polaron_mass_m_e": 1.8, "hole_frohlich_coupling": 16.3, "hole_polaron_binding_meV": null, "hole_polaron_mass_m_e": null, "mean_longitudinal_polar_phonon_meV": 46}, "ground_state": {"method": "r²SCAN", "program": "dft", "energy_above_hull_meV_per_atom": 4, "magnetic_order": "none"}, "notes_on_the_results": {"notes": ["ε∞ is 2.31 and ε₀ is 9.37, and 1/ε∞ − 1/ε₀, as a mean over directions, is 0.325. The longitudinal polar modes that screen most lie between 19 and 152 meV. One mean stands for them only roughly.", "Electrons, at Γ: the conductivity mass is 0.57, and α uses ⟨√m⟩² = 0.56. Summed over the polar modes, α is 4.50, and with a mean phonon of 46 meV the length √(ħ/2mω) is 12.1 Å. The polaron is bound by 221 meV, and its mass is 1.8.", "Holes, at the zone-boundary point k = (0.5, 0, 0): the conductivity mass is 8.9, and α uses ⟨√m⟩² = 7.4. Summed over the polar modes, α is 16.34, and with a mean phonon of 46 meV the length √(ħ/2mω) is 3.4 Å. The polaron is bound by 1430 meV, and its mass is 11000. The polaron's binding and mass count as no value, since so strongly coupled a carrier may well trap itself and hop, which a large polaron's model doesn't describe.", "Each band within 0.12 eV of an edge is calculated out to 0.4 Å⁻¹ from it, and interpolated smoothly between the calculated directions. The conductivity mass is from the carriers' mean squared speed in those bands, by Boltzmann's weights. Their kT is set to two fifths of the phonons' energy, so that a parabolic band's current would be carried at that energy.", "For the coupling and the range of masses, a band is taken as a parabola in each direction, which understates α and the polaron's mass where it flattens further out. Where it doesn't reach the phonons' energy, the parabola is fitted where it comes nearest to that, and is rough. In the coupling, a split-off band counts by its Boltzmann factor at 300 K, or is left out if it's over 0.04 eV away and flat in some direction. A polaron's mass is the conductivity mass times the factor that Feynman's whole solution gives for the ellipsoid that best fits its band."]}, "run_times": {"this_property": ["r²SCAN DFPT Γ-point phonons, permittivity and Born charges with their ground state (24 atoms, 32 k-points, further k-points of its own for the field's response): 33 s on 16 vCPUs (AMD EPYC).", "r²SCAN single point with band energies, 2 runs (24 atoms, 32 k-points, bands at 105 k-points): 11 to 12 s each on 16 vCPUs (AMD EPYC).", "Together these used 15 vCPU-minutes."]}}